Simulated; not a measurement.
{"formula": "TlCo2O4", "space_group": "P2/m", "property": "band gap", "method": {"name": "HSE06, without phonons or spin–orbit coupling, but for the values that name the coupling", "program": "dft", "known_error": "In our tests on 44 magnetic insulators of 3d metals, HSE06 missed the measured gap, mostly an edge of absorption, by 0.7 eV on average, and was usually too wide."}, "notes": ["Whether the gap is direct is judged in the zone of the magnetic cell, which is twice as large as the crystal's primitive cell and folds its bands.", "That is with the moments along c, and is only an estimate, since a magnet's band edges may be other states in the two methods.", "The remaining notes are on the crystal's structure and ground state.", "r²SCAN+U can choose the wrong magnetic order, or give one to a crystal that really has none."], "values": {"band_gap_eV": 1.18, "gap_type": "indirect", "least_direct_gap_eV": 1.4, "band_gap_with_spin_orbit_eV": 1.09, "sizes_of_the_largest_moments_within_atomic_spheres_μB": {"Co": 1.01}}, "structure": {"cell": {"a": 4.828, "b": 2.892, "c": 6.655, "beta": 103.05}, "sites": [["Tl", "1a", 0, 0, 0], ["Co", "1f", 0, 0.5, 0.5], ["Co", "1g", 0.5, 0, 0.5], ["O", "2m", 0.2062, 0, 0.6479], ["O", "2n", 0.2841, 0.5, 0.3532]], "relaxed_in": "r²SCAN+U (U = 2.3 eV on Co)", "starting_structure": "a calculated one, made by putting other elements into a structure from the Materials Project or the Crystallography Open Database and relaxing it with the learned potential PET-OMat"}, "ground_state": {"method": "r²SCAN+U", "program": "dft", "energy_above_hull_meV_per_atom": 163, "band_gap_eV": 0.81, "band_gap_with_spin_orbit_eV": 0.72, "magnetic_order": "antiferromagnetic"}, "notes_on_the_results": {"notes": ["The gap with spin–orbit coupling is HSE06's, less the 0.09 eV that the coupling takes from the gap in r²SCAN+U on this structure."]}, "run_times": {"this_property": ["HSE06 single point with band energies, 2 runs (14 atoms, 45 k-points, bands at 6 k-points, spin-polarised): 64 to 87 s each on 16 vCPUs (Intel Xeon).", "PBEsol+U single point, 2 runs (14 atoms, 16 k-points, spin-polarised): 8 to 9 s each on 4 vCPUs (Intel Xeon).", "PBEsol+U search for the lowest filling of the orbitals (14 atoms, 16 k-points, spin-polarised, light settings): 80 s on 4 vCPUs (Intel Xeon).", "Together these used 47 vCPU-minutes."]}}